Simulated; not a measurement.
{"formula": "GdCuSnSe2S", "space_group": "Cmcm", "property": "Mössbauer parameters", "of": {"nucleus": "155Gd"}, "method": {"name": "r²SCAN", "program": "dft", "known_error": "In our tests its isomer shifts missed 17 measured ones by 0.02 mm/s on average, of a range of 0.7."}, "notes": ["The parameters are for atoms at rest. Velocities are for the γ ray of 86.5 keV. The coupling is eQVzz, for the ground level's tabulated quadrupole moment Q of +1270 mb (Stone, IAEA, INDC(NDS)-0833, 2021).", "The isomer shift is against a source in SmPd₃, from the density at the nucleus by a straight line that is fitted to the measured shifts of 17 sites. Thirteen of those sites are in closely related silicides, and none is in an oxide. In our tests on three metals, Vzz was 0.4 to 1.6 times the measured one.", "Spin–orbit coupling is left out, which can move the gradients at and beside Gd and Sn. In our tests it moved some heavy elements' by next to nothing, and Bi's in Bi₂Se₃ by over half.", "The gradients are those of the magnetic state, whose order, uneven filling of the orbitals or slight distortion can give a site a gradient or an asymmetry that the structure's symmetry forbids.", "The remaining notes are on the crystal's structure and ground state.", "The gap in r²SCAN is typically 20 to 30% too narrow, by our tests.", "r²SCAN can choose the wrong magnetic order, or give one to a crystal that really has none."], "values": {"sites": {"Gd": {"isomer_shift_mm_per_s": 0.55, "quadrupole_coupling_mm_per_s": -2.4, "Vzz_1e21_V_per_m2": -5.45, "asymmetry": 0.25, "Vzz_axis": "towards a neighbouring S"}}}, "structure": {"cell": {"a": 3.996, "b": 13.317, "c": 10.367}, "sites": [["Gd", "4a", 0, 0, 0], ["Cu", "4c", 0, 0.4764, 0.25], ["Sn", "4c", 0, 0.7493, 0.25], ["Se", "8f", 0, 0.3548, 0.0717], ["S", "4c", 0, 0.0739, 0.25]], "relaxed_in": "r²SCAN", "starting_structure": "a calculated one from the Open Quantum Materials Database"}, "ground_state": {"method": "r²SCAN", "program": "dft", "energy_above_hull_meV_per_atom": 66, "magnetic_order": "antiferromagnetic"}, "notes_on_the_results": {"notes": ["No hyperfine field is given, since in our tests at Eu and Gd its contact part was 3 to 8 times the whole measured field."]}, "run_times": {"this_property": ["r²SCAN single point with electric field gradients (12 atoms, 180 k-points, spin-polarised): 68 s on 16 vCPUs (Intel Xeon)."]}}